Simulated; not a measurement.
{"formula": "SiSe", "space_group": "Cmc2_1", "property": "band gap", "method": {"name": "HSE06, without phonons or spin–orbit coupling, but for the values that name the coupling", "program": "dft", "known_error": "In our tests on 150 semiconductors to which it gave 1 to 4 eV, HSE06 missed the measured gap by 0.3 eV on average, and was up to about 1 eV too narrow in ionic ones."}, "notes": ["Coordinates of k are in the reciprocal axes of the conventional cell."], "structure": {"cell": {"a": 3.506, "b": 14.032, "c": 3.967}, "sites": [["Si", "4a", 0, 0.0457, 0], ["Se", "4a", 0, 0.3493, 0.4433]], "relaxed_in": "r²SCAN+rVV10", "starting_structure": "a calculated one from the Alexandria database"}, "values": {"band_gap_eV": 1.02, "gap_type": "indirect", "valence_top_at": "zone-boundary point k = (0, 1, 0)", "conduction_bottom_at": "Γ", "least_direct_gap_eV": 1.13, "least_direct_gap_at": "zone-boundary point k = (0, 1, 0)", "band_gap_with_spin_orbit_eV": 1.01}, "ground_state": {"method": "r²SCAN+rVV10", "program": "dft", "energy_above_hull_meV_per_atom": 47, "band_gap_eV": 0.61, "magnetic_order": "none"}, "notes_on_the_results": {"notes": ["The gap with spin–orbit coupling is HSE06's, less the 0.01 eV that the coupling takes from the gap in r²SCAN on this structure."]}, "run_times": {"this_property": ["HSE06 single point with band energies (4 atoms, 189 k-points, bands at 3 k-points): 15 s on 16 vCPUs (AMD EPYC).", "r²SCAN single point, 2 runs (4 atoms): 5 s (100 k-points) and 5 s (450 k-points) on 4 vCPUs.", "r²SCAN single point with band energies, 2 runs (4 atoms, 216 k-points): 10 s (bands at 221 k-points) and 12 s (bands at 15 k-points) on 4 vCPUs.", "r²SCAN+SOC single point with band energies (4 atoms, 189 k-points, with a search for the band edges over many further k-points): 8 s on 16 vCPUs (AMD EPYC).", "Together these used 8.3 vCPU-minutes.", "Of these, the runs added for a study of the band edges with spin–orbit coupling (methods run: r²SCAN, r²SCAN+SOC) used 4.3 vCPU-minutes.", "A calculation may also rest on runs that weren't added for it."]}}